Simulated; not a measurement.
{"series": "Dopants on 1.04% of the O sites of SnO₂ (5.7×10²⁰ cm⁻³)", "what_changes": "the dopant", "about": "These values are gathered from the members' own records, and the series may have further members that aren't given here. A pair of members is compared in the methods that have both. The methods disagree on it if two put it in opposite orders, each by more than any stated margin, and it's otherwise too close to tell if one is within that margin. Signs are counted likewise. A percentage is null where the mean size is within the margin. Agreement between methods doesn't show that they're right.", "quantities": [{"quantity": "free electrons for each dopant, with holes negative", "methods_and_checks": ["Plane-wave PAW calculations in VASP 6.6.1 (our patched build) of ordered supercells with the undoped lattice, on r²SCAN's structures (with rVV10 in a layered host), with no spin–orbit coupling. Our own script unfolds their bands onto the host's."], "members": [{"member": "H", "r²SCAN": 1.0, "TASK": 1.0, "LAK": 1.0}, {"member": "F", "r²SCAN": 1.0, "TASK": 1.0, "LAK": 1.0}, {"member": "S", "note": "It lowers its site's symmetry to the point group m. Another site or form lies close, and the other methods might prefer it. In r²SCAN, TASK and LAK other states lie between the host's edges, so the cell's own gap is narrower.", "r²SCAN": 0.0, "TASK": 0.0, "LAK": 0.0}, {"member": "Cl", "note": "Another site or form lies close, and the other methods might prefer it.", "r²SCAN": 1.0, "TASK": 1.0, "LAK": 1.0}, {"member": "Se", "note": "It lowers its site's symmetry to the point group m. Another site or form lies close, and the other methods might prefer it. In r²SCAN, TASK and LAK other states lie between the host's edges, so the cell's own gap is narrower.", "r²SCAN": 0.0, "TASK": 0.0, "LAK": 0.0}, {"member": "Br", "note": "Another site or form lies close, and the other methods might prefer it.", "r²SCAN": 1.0, "TASK": 1.0, "LAK": 1.0}, {"member": "I", "note": "It lowers its site's symmetry to the point group m. Another site or form lies close, and the other methods might prefer it.", "r²SCAN": 1.0, "TASK": 1.0, "LAK": 1.0}], "agreement": {"margin": 0.15, "all methods": {"on_each_member's_sign": {"agree": 5, "disagree": 0, "too_close_to_tell": 2}, "on_each_pair's_order": {"agree": 10, "disagree": 0, "too_close_to_tell": 11}}, "TASK against r²SCAN": {"on_each_member's_sign": {"agree": 5, "disagree": 0, "too_close_to_tell": 2}, "on_each_pair's_order": {"agree": 10, "disagree": 0, "too_close_to_tell": 11}, "mean_difference": 0.0, "mean_absolute_difference_as_percent_of_the_mean_size": 0.0, "mean_absolute_difference_in_changes_between_members_as_percent_of_their_mean_size": 0.0}, "LAK against r²SCAN": {"on_each_member's_sign": {"agree": 5, "disagree": 0, "too_close_to_tell": 2}, "on_each_pair's_order": {"agree": 10, "disagree": 0, "too_close_to_tell": 11}, "mean_difference": 0.0, "mean_absolute_difference_as_percent_of_the_mean_size": 0.0, "mean_absolute_difference_in_changes_between_members_as_percent_of_their_mean_size": 0.0}}}, {"quantity": "the change in the gap between the host's band edges, at the undoped lattice, in eV", "methods_and_checks": ["Plane-wave PAW calculations in VASP 6.6.1 (our patched build) of ordered supercells with the undoped lattice, on r²SCAN's structures (with rVV10 in a layered host), with no spin–orbit coupling. Our own script unfolds their bands onto the host's. None of these functionals has the carriers' dynamical screening, which narrows a real doped crystal's gap, and only the hybrid has part of their exchange. The gap's narrowing by carriers missed our check: for Si in β-Ga₂O₃ and Zn in GaAs, HSE06 gave only about 12% of that inferred from measurements, and the meta-GGAs about 5%. For 11 isovalent dopants in tetrahedral hosts and In₂O₃, HSE06's change of gap, with the lattice free, always had the measured sign, and a median error of 0.02 eV, or 18% (15 to 34% in the meta-GGAs). It missed our check on the differences between one host's dopants. The array's shape matters. For 147 dopants in two shapes of cell, scaled to one concentration, r²SCAN's change of gap differed by a median of 0.012 eV (28% of it), and for one in ten by over 0.04 eV, or more than its own size. The edges are the host's own, at Γ and at Γ, and each is the mean of any states that the dopant splits, at one k-point of the cell. Its own states, a split-off one or another valley may lie further into the gap."], "members": [{"member": "H", "r²SCAN": 0.126, "TASK": 0.101, "LAK": 0.115}, {"member": "F", "r²SCAN": -0.038, "TASK": -0.044, "LAK": -0.041}, {"member": "S", "note": "It lowers its site's symmetry to the point group m. Another site or form lies close, and the other methods might prefer it. In r²SCAN, TASK and LAK other states lie between the host's edges, so the cell's own gap is narrower.", "r²SCAN": 0.104, "TASK": 0.099, "LAK": 0.109}, {"member": "Cl", "note": "Another site or form lies close, and the other methods might prefer it.", "r²SCAN": -0.002, "TASK": -0.018, "LAK": 0.002}, {"member": "Se", "note": "It lowers its site's symmetry to the point group m. Another site or form lies close, and the other methods might prefer it. In r²SCAN, TASK and LAK other states lie between the host's edges, so the cell's own gap is narrower.", "r²SCAN": 0.099, "TASK": 0.088, "LAK": 0.099}, {"member": "Br", "note": "Another site or form lies close, and the other methods might prefer it.", "r²SCAN": -0.013, "TASK": -0.034, "LAK": -0.007}, {"member": "I", "note": "It lowers its site's symmetry to the point group m. Another site or form lies close, and the other methods might prefer it.", "r²SCAN": 0.053, "TASK": 0.049, "LAK": 0.059}], "agreement": {"margin": 0.01, "all methods": {"on_each_member's_sign": {"agree": 5, "disagree": 0, "too_close_to_tell": 2}, "on_each_pair's_order": {"agree": 17, "disagree": 0, "too_close_to_tell": 4}}, "TASK against r²SCAN": {"on_each_member's_sign": {"agree": 6, "disagree": 0, "too_close_to_tell": 1}, "on_each_pair's_order": {"agree": 18, "disagree": 0, "too_close_to_tell": 3}, "mean_difference": -0.0126, "mean_absolute_difference_as_percent_of_the_mean_size": 20.2, "mean_absolute_difference_in_changes_between_members_as_percent_of_their_mean_size": 12.7}, "LAK against r²SCAN": {"on_each_member's_sign": {"agree": 5, "disagree": 0, "too_close_to_tell": 2}, "on_each_pair's_order": {"agree": 18, "disagree": 0, "too_close_to_tell": 3}, "mean_difference": 0.001, "mean_absolute_difference_as_percent_of_the_mean_size": 8.0, "mean_absolute_difference_in_changes_between_members_as_percent_of_their_mean_size": 8.9}}}, {"quantity": "the change in the gap once the lattice is free, in eV", "methods_and_checks": ["Plane-wave PAW calculations in VASP 6.6.1 (our patched build) of ordered supercells with the undoped lattice, on r²SCAN's structures (with rVV10 in a layered host), with no spin–orbit coupling. Our own script unfolds their bands onto the host's. None of these functionals has the carriers' dynamical screening, which narrows a real doped crystal's gap, and only the hybrid has part of their exchange. The gap's narrowing by carriers missed our check: for Si in β-Ga₂O₃ and Zn in GaAs, HSE06 gave only about 12% of that inferred from measurements, and the meta-GGAs about 5%. For 11 isovalent dopants in tetrahedral hosts and In₂O₃, HSE06's change of gap, with the lattice free, always had the measured sign, and a median error of 0.02 eV, or 18% (15 to 34% in the meta-GGAs). It missed our check on the differences between one host's dopants. The array's shape matters. For 147 dopants in two shapes of cell, scaled to one concentration, r²SCAN's change of gap differed by a median of 0.012 eV (28% of it), and for one in ten by over 0.04 eV, or more than its own size. The edges are the host's own, at Γ and at Γ, and each is the mean of any states that the dopant splits, at one k-point of the cell. Its own states, a split-off one or another valley may lie further into the gap. To that is added the undoped host's change of gap, in r²SCAN, under the strain that would free the doped cell."], "members": [{"member": "H", "r²SCAN": 0.078, "TASK": 0.053, "LAK": 0.066}, {"member": "F", "r²SCAN": -0.098, "TASK": -0.104, "LAK": -0.101}, {"member": "S", "note": "It lowers its site's symmetry to the point group m. Another site or form lies close, and the other methods might prefer it. In r²SCAN, TASK and LAK other states lie between the host's edges, so the cell's own gap is narrower.", "r²SCAN": 0.02, "TASK": 0.015, "LAK": 0.026}, {"member": "Cl", "note": "Another site or form lies close, and the other methods might prefer it.", "r²SCAN": -0.127, "TASK": -0.142, "LAK": -0.123}, {"member": "Se", "note": "It lowers its site's symmetry to the point group m. Another site or form lies close, and the other methods might prefer it. In r²SCAN, TASK and LAK other states lie between the host's edges, so the cell's own gap is narrower.", "r²SCAN": -0.01, "TASK": -0.021, "LAK": -0.01}, {"member": "Br", "note": "Another site or form lies close, and the other methods might prefer it.", "r²SCAN": -0.165, "TASK": -0.186, "LAK": -0.158}, {"member": "I", "note": "It lowers its site's symmetry to the point group m. Another site or form lies close, and the other methods might prefer it.", "r²SCAN": -0.141, "TASK": -0.145, "LAK": -0.135}], "agreement": {"margin": 0.01, "all methods": {"on_each_member's_sign": {"agree": 6, "disagree": 0, "too_close_to_tell": 1}, "on_each_pair's_order": {"agree": 20, "disagree": 0, "too_close_to_tell": 1}}, "TASK against r²SCAN": {"on_each_member's_sign": {"agree": 6, "disagree": 0, "too_close_to_tell": 1}, "on_each_pair's_order": {"agree": 20, "disagree": 0, "too_close_to_tell": 1}, "mean_difference": -0.0124, "mean_absolute_difference_as_percent_of_the_mean_size": 13.6, "mean_absolute_difference_in_changes_between_members_as_percent_of_their_mean_size": 8.9}, "LAK against r²SCAN": {"on_each_member's_sign": {"agree": 6, "disagree": 0, "too_close_to_tell": 1}, "on_each_pair's_order": {"agree": 21, "disagree": 0}, "mean_difference": 0.00114, "mean_absolute_difference_as_percent_of_the_mean_size": 5.9, "mean_absolute_difference_in_changes_between_members_as_percent_of_their_mean_size": 6.9}}}, {"quantity": "the Fermi level's depth into the conduction band, in eV", "methods_and_checks": ["Plane-wave PAW calculations in VASP 6.6.1 (our patched build) of ordered supercells with the undoped lattice, on r²SCAN's structures (with rVV10 in a layered host), with no spin–orbit coupling. Our own script unfolds their bands onto the host's. The rise of the absorption edge, or of the Fermi level over the valence edge, missed our check: for 10 donors in oxides and GaN, HSE06's was always above the measured one, by a median of 0.24 eV, or 82%, and the meta-GGAs' by 0.23 to 0.29 eV. It had the right order in 39 of the 41 pairs of one lab's samples that differ by over 0.05 eV. Between two shapes of cell, for 120 donors and acceptors in r²SCAN, the dopant's effect on the Fermi level differed by a median of 0.006 eV (2% of its depth), and for one in ten by over 0.04 eV (9%). Its effect on the mass differed by under 4% of the mass for nine in ten."], "members": [{"member": "H", "r²SCAN": 0.795, "TASK": 0.731, "LAK": 0.763}, {"member": "F", "r²SCAN": 0.892, "TASK": 0.821, "LAK": 0.853}, {"member": "Cl", "note": "Another site or form lies close, and the other methods might prefer it.", "r²SCAN": 0.891, "TASK": 0.819, "LAK": 0.852}, {"member": "Br", "note": "Another site or form lies close, and the other methods might prefer it.", "r²SCAN": 0.891, "TASK": 0.818, "LAK": 0.852}, {"member": "I", "note": "It lowers its site's symmetry to the point group m. Another site or form lies close, and the other methods might prefer it.", "r²SCAN": 0.885, "TASK": 0.814, "LAK": 0.847}], "agreement": {"margin": 0.03, "all methods": {"on_each_member's_sign": {"agree": 5, "disagree": 0}, "on_each_pair's_order": {"agree": 4, "disagree": 0, "too_close_to_tell": 6}}, "TASK against r²SCAN": {"on_each_member's_sign": {"agree": 5, "disagree": 0}, "on_each_pair's_order": {"agree": 4, "disagree": 0, "too_close_to_tell": 6}, "mean_difference": -0.0702, "mean_absolute_difference_as_percent_of_the_mean_size": 8.1, "mean_absolute_difference_in_changes_between_members_as_percent_of_their_mean_size": 9.5}, "LAK against r²SCAN": {"on_each_member's_sign": {"agree": 5, "disagree": 0}, "on_each_pair's_order": {"agree": 4, "disagree": 0, "too_close_to_tell": 6}, "mean_difference": -0.0374, "mean_absolute_difference_as_percent_of_the_mean_size": 4.3, "mean_absolute_difference_in_changes_between_members_as_percent_of_their_mean_size": 7.5}}}, {"quantity": "the electrons' optical mass, in free electron masses", "methods_and_checks": ["Plane-wave PAW calculations in VASP 6.6.1 (our patched build) of ordered supercells with the undoped lattice, on r²SCAN's structures (with rVV10 in a layered host), with no spin–orbit coupling. Our own script unfolds their bands onto the host's. The masses missed our check against measured plasma energies: for 10 pairs of host and dopant, HSE06's median error was 32%, and the meta-GGAs' 19 to 34%. In HSE06, Mo in In₂O₃ got no mass, and counts as a miss. P in Ge was within 1%, Sn in In₂O₃ about 10% too light, C in GaAs 45% too heavy, and Nb in SrTiO₃ 65% too light. Two labs' masses for Al in ZnO themselves differ by a factor of 1.8. Between two shapes of cell, for 120 donors and acceptors in r²SCAN, the dopant's effect on the Fermi level differed by a median of 0.006 eV (2% of its depth), and for one in ten by over 0.04 eV (9%). Its effect on the mass differed by under 4% of the mass for nine in ten."], "members": [{"member": "H", "r²SCAN": 0.384, "TASK": 0.406, "LAK": 0.394}, {"member": "F", "r²SCAN": 0.345, "TASK": 0.359, "LAK": 0.352}, {"member": "Cl", "note": "Another site or form lies close, and the other methods might prefer it.", "r²SCAN": 0.346, "TASK": 0.361, "LAK": 0.353}, {"member": "Br", "note": "Another site or form lies close, and the other methods might prefer it.", "r²SCAN": 0.347, "TASK": 0.361, "LAK": 0.354}, {"member": "I", "note": "It lowers its site's symmetry to the point group m. Another site or form lies close, and the other methods might prefer it.", "r²SCAN": 0.35, "TASK": 0.364, "LAK": 0.356}], "agreement": {"margin": 0.03, "all methods": {"on_each_member's_sign": {"agree": 5, "disagree": 0}, "on_each_pair's_order": {"agree": 4, "disagree": 0, "too_close_to_tell": 6}}, "TASK against r²SCAN": {"on_each_member's_sign": {"agree": 5, "disagree": 0}, "on_each_pair's_order": {"agree": 4, "disagree": 0, "too_close_to_tell": 6}, "mean_difference": 0.0158, "mean_absolute_difference_as_percent_of_the_mean_size": 4.5, "mean_absolute_difference_in_changes_between_members_as_percent_of_their_mean_size": null}, "LAK against r²SCAN": {"on_each_member's_sign": {"agree": 5, "disagree": 0}, "on_each_pair's_order": {"agree": 4, "disagree": 0, "too_close_to_tell": 6}, "mean_difference": 0.0074, "mean_absolute_difference_as_percent_of_the_mean_size": 2.1, "mean_absolute_difference_in_changes_between_members_as_percent_of_their_mean_size": null}}}, {"quantity": "the electrons' optical mass over that of the undoped host's rigid bands with as many, less one, in %", "methods_and_checks": ["Plane-wave PAW calculations in VASP 6.6.1 (our patched build) of ordered supercells with the undoped lattice, on r²SCAN's structures (with rVV10 in a layered host), with no spin–orbit coupling. Our own script unfolds their bands onto the host's. Between two shapes of cell, for 120 donors and acceptors in r²SCAN, the dopant's effect on the Fermi level differed by a median of 0.006 eV (2% of its depth), and for one in ten by over 0.04 eV (9%). Its effect on the mass differed by under 4% of the mass for nine in ten."], "members": [{"member": "H", "r²SCAN": 12.0, "TASK": 13.0, "LAK": 12.0}, {"member": "F", "r²SCAN": 0.0, "TASK": 0.0, "LAK": 0.0}, {"member": "Cl", "note": "Another site or form lies close, and the other methods might prefer it.", "r²SCAN": 1.0, "TASK": 1.0, "LAK": 1.0}, {"member": "Br", "note": "Another site or form lies close, and the other methods might prefer it.", "r²SCAN": 1.0, "TASK": 1.0, "LAK": 1.0}, {"member": "I", "note": "It lowers its site's symmetry to the point group m. Another site or form lies close, and the other methods might prefer it.", "r²SCAN": 2.0, "TASK": 2.0, "LAK": 2.0}], "agreement": {"margin": 8.0, "all methods": {"on_each_member's_sign": {"agree": 1, "disagree": 0, "too_close_to_tell": 4}, "on_each_pair's_order": {"agree": 4, "disagree": 0, "too_close_to_tell": 6}}, "TASK against r²SCAN": {"on_each_member's_sign": {"agree": 1, "disagree": 0, "too_close_to_tell": 4}, "on_each_pair's_order": {"agree": 4, "disagree": 0, "too_close_to_tell": 6}, "mean_difference": 0.2, "mean_absolute_difference_as_percent_of_the_mean_size": null, "mean_absolute_difference_in_changes_between_members_as_percent_of_their_mean_size": null}, "LAK against r²SCAN": {"on_each_member's_sign": {"agree": 1, "disagree": 0, "too_close_to_tell": 4}, "on_each_pair's_order": {"agree": 4, "disagree": 0, "too_close_to_tell": 6}, "mean_difference": 0.0, "mean_absolute_difference_as_percent_of_the_mean_size": null, "mean_absolute_difference_in_changes_between_members_as_percent_of_their_mean_size": null}}}, {"quantity": "the rise of the vertical absorption edge with electrons, at the undoped lattice, in eV", "methods_and_checks": ["Plane-wave PAW calculations in VASP 6.6.1 (our patched build) of ordered supercells with the undoped lattice, on r²SCAN's structures (with rVV10 in a layered host), with no spin–orbit coupling. Our own script unfolds their bands onto the host's. None of these functionals has the carriers' dynamical screening, which narrows a real doped crystal's gap, and only the hybrid has part of their exchange. The rise of the absorption edge, or of the Fermi level over the valence edge, missed our check: for 10 donors in oxides and GaN, HSE06's was always above the measured one, by a median of 0.24 eV, or 82%, and the meta-GGAs' by 0.23 to 0.29 eV. It had the right order in 39 of the 41 pairs of one lab's samples that differ by over 0.05 eV."], "members": [{"member": "H", "r²SCAN": 1.048, "TASK": 0.96, "LAK": 1.006}, {"member": "F", "r²SCAN": 0.981, "TASK": 0.904, "LAK": 0.939}, {"member": "Cl", "note": "Another site or form lies close, and the other methods might prefer it.", "r²SCAN": 1.016, "TASK": 0.929, "LAK": 0.982}, {"member": "Br", "note": "Another site or form lies close, and the other methods might prefer it.", "r²SCAN": 1.005, "TASK": 0.912, "LAK": 0.973}, {"member": "I", "note": "It lowers its site's symmetry to the point group m. Another site or form lies close, and the other methods might prefer it.", "r²SCAN": 1.065, "TASK": 0.991, "LAK": 1.034}], "agreement": {"margin": 0.03, "all methods": {"on_each_member's_sign": {"agree": 5, "disagree": 0}, "on_each_pair's_order": {"agree": 5, "disagree": 0, "too_close_to_tell": 5}}, "TASK against r²SCAN": {"on_each_member's_sign": {"agree": 5, "disagree": 0}, "on_each_pair's_order": {"agree": 6, "disagree": 0, "too_close_to_tell": 4}, "mean_difference": -0.0838, "mean_absolute_difference_as_percent_of_the_mean_size": 8.2, "mean_absolute_difference_in_changes_between_members_as_percent_of_their_mean_size": 23.2}, "LAK against r²SCAN": {"on_each_member's_sign": {"agree": 5, "disagree": 0}, "on_each_pair's_order": {"agree": 6, "disagree": 0, "too_close_to_tell": 4}, "mean_difference": -0.0362, "mean_absolute_difference_as_percent_of_the_mean_size": 3.5, "mean_absolute_difference_in_changes_between_members_as_percent_of_their_mean_size": 15.2}}}, {"quantity": "the lattice's mean linear strain over the dopants' density, in Å³", "methods_and_checks": ["r²SCAN in VASP 6.6.1 (our patched build): the stress of an ordered supercell, relaxed at the undoped lattice, over the host's stiffness. Against measured lattices, for 17 dopants in Si, Ge, diamond, GaAs, GaSb and two oxides, the median error in the strain over the dopants' density was 0.25 Å³, or 9%, with every sign right, which passed our check. In those oxides, Nb's in SrTiO₃ was 1% too large, and Sn's in In₂O₃ 37% too small. It has no layered host."], "members": [{"member": "H", "r²SCAN": 2.33}, {"member": "F", "r²SCAN": 2.88}, {"member": "S", "note": "It lowers its site's symmetry to the point group m. Another site or form lies close, and the other methods might prefer it. In r²SCAN, TASK and LAK other states lie between the host's edges, so the cell's own gap is narrower.", "r²SCAN": 4.33}, {"member": "Cl", "note": "Another site or form lies close, and the other methods might prefer it.", "r²SCAN": 6.33}, {"member": "Se", "note": "It lowers its site's symmetry to the point group m. Another site or form lies close, and the other methods might prefer it. In r²SCAN, TASK and LAK other states lie between the host's edges, so the cell's own gap is narrower.", "r²SCAN": 5.67}, {"member": "Br", "note": "Another site or form lies close, and the other methods might prefer it.", "r²SCAN": 7.73}, {"member": "I", "note": "It lowers its site's symmetry to the point group m. Another site or form lies close, and the other methods might prefer it.", "r²SCAN": 10.01}]}, {"quantity": "the scattering potential for electrons, in eV Å³", "methods_and_checks": ["Plane-wave PAW calculations in VASP 6.6.1 (our patched build) of ordered supercells with the undoped lattice, on r²SCAN's structures (with rVV10 in a layered host), with no spin–orbit coupling. Our own script unfolds their bands onto the host's. The array folds host states near the conduction edge onto each other, and the dopant's self-consistent potential mixes them. The scattering potential is the root-mean-square matrix element between those that first become nearly level, about 1.07 eV from the edge and 0.57 Å⁻¹ apart, times the cell's volume. Where a second band is nearly level at the same wavevector, the mean includes the element with it too, which may be zero by symmetry. In the Born approximation the rate of scattering between them goes as its square. It isn't a mobility, and says nothing of scattering between other states. It's left out where the dopant mixes them strongly with further levels. It hasn't been checked against measurements."], "members": [{"member": "H", "r²SCAN": 210.0, "TASK": 220.0, "LAK": 210.0}, {"member": "F", "r²SCAN": 71.0, "TASK": 75.0, "LAK": 79.0}, {"member": "S", "note": "It lowers its site's symmetry to the point group m. Another site or form lies close, and the other methods might prefer it. In r²SCAN, TASK and LAK other states lie between the host's edges, so the cell's own gap is narrower.", "r²SCAN": 28.0, "TASK": 28.0, "LAK": 26.0}, {"member": "Cl", "note": "Another site or form lies close, and the other methods might prefer it.", "r²SCAN": 59.0, "TASK": 75.0, "LAK": 59.0}, {"member": "Se", "note": "It lowers its site's symmetry to the point group m. Another site or form lies close, and the other methods might prefer it. In r²SCAN, TASK and LAK other states lie between the host's edges, so the cell's own gap is narrower.", "r²SCAN": 38.0, "TASK": 40.0, "LAK": 34.0}, {"member": "Br", "note": "Another site or form lies close, and the other methods might prefer it.", "r²SCAN": 80.0, "TASK": 100.0, "LAK": 78.0}, {"member": "I", "note": "It lowers its site's symmetry to the point group m. Another site or form lies close, and the other methods might prefer it.", "r²SCAN": 85.0, "TASK": 100.0, "LAK": 83.0}], "agreement": {"margin": 10.0, "all methods": {"on_each_member's_sign": {"agree": 7, "disagree": 0}, "on_each_pair's_order": {"agree": 16, "disagree": 0, "too_close_to_tell": 5}}, "TASK against r²SCAN": {"on_each_member's_sign": {"agree": 7, "disagree": 0}, "on_each_pair's_order": {"agree": 17, "disagree": 0, "too_close_to_tell": 4}, "mean_difference": 9.57, "mean_absolute_difference_as_percent_of_the_mean_size": 11.7, "mean_absolute_difference_in_changes_between_members_as_percent_of_their_mean_size": 15.0}, "LAK against r²SCAN": {"on_each_member's_sign": {"agree": 7, "disagree": 0}, "on_each_pair's_order": {"agree": 17, "disagree": 0, "too_close_to_tell": 4}, "mean_difference": -0.286, "mean_absolute_difference_as_percent_of_the_mean_size": 3.2, "mean_absolute_difference_in_changes_between_members_as_percent_of_their_mean_size": 6.4}}}, {"quantity": "the gap between the cell's own filled and empty bands, at the undoped lattice, in eV", "methods_and_checks": ["Plane-wave PAW calculations in VASP 6.6.1 (our patched build) of ordered supercells with the undoped lattice, on r²SCAN's structures (with rVV10 in a layered host), with no spin–orbit coupling. Our own script unfolds their bands onto the host's. It's over the k-points that were run, and counts the dopant's own bands. It's negative where they overlap, and isn't given where the carriers are clearly free or a band is partly filled."], "members": [{"member": "S", "note": "It lowers its site's symmetry to the point group m. Another site or form lies close, and the other methods might prefer it. In r²SCAN, TASK and LAK other states lie between the host's edges, so the cell's own gap is narrower.", "r²SCAN": 1.484, "TASK": 2.299, "LAK": 1.922}, {"member": "Cl", "note": "Another site or form lies close, and the other methods might prefer it."}, {"member": "Se", "note": "It lowers its site's symmetry to the point group m. Another site or form lies close, and the other methods might prefer it. In r²SCAN, TASK and LAK other states lie between the host's edges, so the cell's own gap is narrower.", "r²SCAN": 1.25, "TASK": 2.028, "LAK": 1.638}, {"member": "Br", "note": "Another site or form lies close, and the other methods might prefer it."}, {"member": "I", "note": "It lowers its site's symmetry to the point group m. Another site or form lies close, and the other methods might prefer it."}], "agreement": {"margin": 0.01, "all methods": {"on_each_member's_sign": {"agree": 2, "disagree": 0}, "on_each_pair's_order": {"agree": 1, "disagree": 0}}, "TASK against r²SCAN": {"on_each_member's_sign": {"agree": 2, "disagree": 0}, "on_each_pair's_order": {"agree": 1, "disagree": 0}, "mean_difference": 0.796, "mean_absolute_difference_as_percent_of_the_mean_size": 58.3, "mean_absolute_difference_in_changes_between_members_as_percent_of_their_mean_size": 15.8}, "LAK against r²SCAN": {"on_each_member's_sign": {"agree": 2, "disagree": 0}, "on_each_pair's_order": {"agree": 1, "disagree": 0}, "mean_difference": 0.413, "mean_absolute_difference_as_percent_of_the_mean_size": 30.2, "mean_absolute_difference_in_changes_between_members_as_percent_of_their_mean_size": 21.4}}}]}